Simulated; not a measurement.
{"material": "amorphous InGaZnO₄", "defect": "B in place of Ga", "method": "These results are calculated by density functional theory, in the hybrid HSE06 unless a key names another functional. The film is modelled by 6 periodic cells, with no surface, which were chosen from 8 for a low energy and a wide gap. First the learned potential PET-MAD-S 1.6 quenched them from the melt at about 60 K/ps, with springs to keep hot anions from pairing. r²SCAN then aged each by keeping whichever of over 100 local disturbances lowered it, and r²SCAN+rVV10 relaxed it to zero stress. Plain r²SCAN then relaxed its atoms once more. Each site is a random Ga atom of a cell. The film only relaxes about the defect, and isn't melted or annealed with it, so an impurity that was there during growth may be bonded otherwise. Our plane-wave PAW DFT code relaxed each charge at fixed volume and spin, first in r²SCAN (500 eV) from distorted starts and from the neighbouring charges' structures, and then in HSE06 (450 eV) from the best of those, at the k-point (¼, ¼, ¼), with Γ too for the band edges. Spin–orbit coupling and zero-point motion are left out. Charged cells have Kumagai and Oba's correction, and vertical levels that of Gake et al., both in our own code, with the film's dielectric constants from perturbation theory in r²SCAN, at Γ in one to three of its cells.", "known_error": "In our tests, mostly on vacancies, H and main-group guests in oxides and nitrides, a site's thermodynamic level in HSE06 moved by 0.05 eV in VASP at the same structures (root mean square), by 0.2 in a cell four times as large, and by 0.2 with 60% more starts, which moved a mean of six sites by 0.1. Most hardly moved, and a few by 1 eV or more. Those starts moved HSE06's vertical levels by 0.4 eV, and formation energies in both HSE06 and r²SCAN by 0.2, apart from two sites in Si₃N₄. Where we compared them, HSE06's gaps of such cells lay from about 1.5 eV under measured ones (SiO₂ and AlN) to about 1 over (Nb₂O₅), so whether a level near an edge is in a real film's gap isn't settled.", "check_against_measurements": "In HSE06, eleven vertical levels in amorphous oxides were 0.9 eV from measured absorption, photoemission and detrapping energies (root mean square), which misses our bar of 0.6, though an absorption also has the attraction that these leave out. The error in a change was 1.2 eV, against 2.1 for predicting none. HSE06's thermodynamic levels in two silicate glasses failed against redox potentials in melts: under 80% of pairs were in order, and changes were worse than predicting none. A melt compensates each charge and these cells don't, and the errors follow the defect's charge, by about 1 eV for each unit.", "definitions": "A level is the Fermi level at which two relaxed charges are equal in energy, whatever barrier lies between them. A vertical level keeps the atoms of its first charge, and has no attraction between electron and hole. Each method's edges are its own highest filled and lowest empty levels of the same cell with nothing added. They can be tail states, and they and the film's own traps can lie on the miscoordinated atoms that a fast quench leaves. U is the level at which a charge gains an electron less that at which it loses one. It is given only at sites where every carrier is on or beside the defect, and the spin on the B changes in both steps with no bond between anions made or broken, so its mean needn't be the difference of the mean levels. A carrier counts as spread if under about half of it lies in a sphere of 15 atoms' volume. So small a cell can't hold a shallow, hydrogen-like state. A state with no unpaired electron is spin-restricted. Each method has its own state of each charge, which is the lowest that it found, except that one with a spread carrier has to be 0.7 eV lower to count, and one with a carrier trapped elsewhere 0.5 eV. Charges that weren't tried can be lower, as the film itself can trap further carriers. A bond is any contact within 0.45 Å of the covalent radii's sum that no third atom bridges at over 80°. Formation energies have the Fermi level at the method's own valence edge, and exchange atoms with α-rhombohedral B and α-Ga. They leave out what the glass itself gained, where undoing the defect shows a gain. If the B held all the change, its formal valence would be the charge plus 3. An atom's spin or share is that in its Voronoi cell.", "charges_tried": ["+1", "0", "−1"], "site": "4 of 6", "place_angstrom": [9.78, 8.36, 5.24], "bonds_of_the_Ga_that_was_there_in_r2scan": "O at 1.79, O at 1.84, O at 1.88, O at 1.91 Å", "the_host_cells_atoms_by_number_of_bonds_in_r2scan": {"Ga": {"4": 9, "5": 5, "6": 1}, "In": {"5": 5, "6": 10}, "O": {"3": 24, "4": 36}, "Zn": {"4": 11, "5": 4}}, "structure_before_relaxing_made_from_the_r2scan_host": {"lattice_angstrom": [[10.903, -0.011, -0.027], [-0.012, 10.698, -0.102], [-0.027, -0.1, 10.955]], "positions_angstrom": {"Ga1": [5.69, 5.49, 4.15], "Ga2": [9.83, 1.01, 4.79], "Ga3": [9.52, 4.23, 11.1], "Ga4": [4.11, -0.54, 3.29], "Ga5": [3.78, 9.61, 0.17], "Ga6": [2.34, 6.7, 9.95], "Ga7": [8.16, 7.44, -0.08], "Ga8": [10.02, 4.22, 5.88], "Ga9": [1.46, 1.82, 6.13], "Ga10": [1.55, 4.39, 7.52], "Ga11": [-0.01, 6.71, 0.47], "Ga12": [7.14, 2.9, 5.71], "Ga13": [5.01, 8.21, 5.47], "Ga14": [5.27, 1.11, 8.09], "In15": [8.59, 1.51, 8.51], "In16": [2.72, 9.09, 8.07], "In17": [6.26, 4.55, 12.26], "In18": [7.21, 10.22, 10.59], "In19": [3.75, 6.66, 1.92], "In20": [1.58, 0.93, 1.96], "In21": [7.14, 10.53, 5.3], "In22": [9.68, 1.56, 0.81], "In23": [7.26, 4.57, 8.95], "In24": [11.16, 9.44, 10.3], "In25": [0.88, 8.36, 2.6], "In26": [9.12, 5.59, 3.28], "In27": [4.13, 5.8, 7.1], "In28": [4.2, 4.17, -1.23], "In29": [3.87, 2.98, 3.33], "O30": [9.85, 7.59, 10.16], "O31": [3.21, 2.49, 10.66], "O32": [10.76, 5.06, 7.33], "O33": [8.02, 0.63, 1.49], "O34": [9.54, 3.87, 1.92], "O35": [7.96, 1.67, 4.49], "O36": [6.08, 3.6, 10.45], "O37": [9.01, 0.54, 6.68], "O38": [3.69, 0.23, 8.37], "O39": [5.23, 7.38, 3.78], "O40": [9.3, 10.7, 9.89], "O41": [10.69, 9.85, 1.39], "O42": [1.63, 2.57, 7.81], "O43": [3.7, 7.79, 6.78], "O44": [4.45, 4.93, 2.85], "O45": [3.91, 9.66, 4.97], "O46": [2.21, 10.51, 0.02], "O47": [7.72, 8.63, 1.25], "O48": [5.56, 3.63, 4.93], "O49": [2.52, 4.99, 6.0], "O50": [9.61, 8.48, 7.1], "O51": [2.04, 9.99, 3.12], "O52": [8.32, 4.37, 5.25], "O53": [5.74, 2.71, 2.07], "O54": [2.07, 6.73, 3.03], "O55": [0.3, 5.04, -0.19], "O56": [-0.04, 4.95, 4.36], "O57": [3.71, 8.11, 9.82], "O58": [3.05, 5.4, 11.16], "O59": [10.59, 1.43, 3.07], "O60": [8.25, 6.23, 7.98], "O61": [0.65, 8.06, 4.85], "O62": [8.11, 5.48, 10.88], "O63": [6.79, 0.59, 8.94], "O64": [1.24, 7.59, 8.7], "O65": [5.65, 6.68, 0.85], "O66": [0.68, 2.01, 0.3], "O67": [3.73, 1.06, 2.41], "O68": [1.96, 3.17, 2.44], "O69": [5.79, 6.15, 5.9], "O70": [6.55, 8.85, 6.33], "O71": [7.79, 3.18, 7.49], "O72": [5.41, 5.67, 8.77], "O73": [10.7, 2.55, 5.58], "O74": [2.7, 5.26, 8.66], "O75": [1.02, 10.36, 8.58], "O76": [4.71, 2.93, 8.02], "O77": [8.9, 2.84, 10.13], "O78": [7.13, 5.43, 2.98], "O79": [0.73, 0.15, 5.84], "O80": [7.06, 8.27, 9.62], "O81": [9.15, 9.87, 4.26], "O82": [2.93, 2.13, 5.09], "O83": [6.08, 10.27, 3.39], "O84": [8.66, 7.05, 4.75], "O85": [10.09, 7.01, 2.05], "O86": [5.94, 1.32, 6.31], "O87": [4.17, 8.82, 1.79], "O88": [1.47, 7.77, 0.44], "O89": [5.23, 10.69, 0.02], "Zn90": [7.69, 8.19, 7.76], "Zn91": [10.29, 6.86, 8.16], "Zn92": [1.55, 6.1, 4.72], "Zn93": [0.2, 3.35, 3.21], "Zn94": [1.78, 3.77, 0.58], "Zn95": [10.51, 10.23, 7.29], "Zn96": [5.43, 7.18, 9.97], "Zn97": [4.33, 2.7, 6.2], "Zn98": [8.96, 9.74, 2.29], "Zn99": [1.98, 9.57, 5.04], "Zn100": [7.74, 6.07, 6.13], "Zn101": [6.83, 1.35, 2.84], "Zn102": [2.18, 1.23, 9.48], "Zn103": [4.72, 1.74, 0.7], "Zn104": [6.16, 8.3, 2.34], "B105": [9.78, 8.36, 5.24]}}, "gap_in_hse06_ev": 2.78, "gap_in_r2scan_ev": 1.63, "levels": [{"charges": "+1/0", "above_valence_edge_in_hse06_ev": 0.67, "below_conduction_edge_in_hse06_ev": 2.12, "above_valence_edge_in_r2scan_ev": 0.04, "notes_on_hse06": ["Here a carrier lies mainly on the film's atoms beyond the defect's first neighbours at charge +1, in a trap that the film has anyway or that the defect made."]}, {"charges": "0/−1", "above_valence_edge_in_hse06_ev": null, "below_conduction_edge_in_hse06_ev": null, "notes_on_hse06": ["Here there is no value, as a carrier is spread over the cell at charge −1."]}], "states_in_hse06": [{"charge": "+1", "unpaired_electrons": 1, "carriers": "some trapped elsewhere in the film", "lowest_of_the_charges_tried_at_fermi_levels": "below 0.67 eV", "formation_energy_in_r2scan_ev": -1.59, "correction_included_in_hse06_ev": -0.05, "bonds_of_the_added_B": "O at 1.34, O at 1.36, O at 1.43 Å", "atoms_with_most_spin": [{"atom": "O59", "spin": 0.86, "from_the_added_atom_angstrom": 5.1, "bonds": "Ga at 1.92, Zn at 1.97, In at 2.51 Å"}], "other_minima": [{"uncorrected_energy_over_this_in_hse06_ev": 0.1, "unpaired_electrons": 1}], "unpaired_electrons_tried_in_either_method": [1], "starts": {"HSE06": 4, "r²SCAN": 13}, "largest_force_ev_per_angstrom": 0.025, "relaxed_positions_of_atoms_that_moved_over_0.15_angstrom": {"Ga2": [9.62, 1.0, 4.92], "Ga4": [4.6, -0.53, 3.01], "Ga9": [1.39, 1.69, 6.52], "Ga11": [0.1, 6.72, 0.79], "Ga13": [4.95, 8.34, 5.39], "Ga14": [5.15, 1.15, 7.88], "In15": [8.31, 1.47, 8.32], "In16": [2.38, 9.28, 7.66], "In20": [1.56, 0.57, 1.88], "In21": [7.17, 10.43, 5.12], "In22": [9.84, 1.31, 0.16], "In24": [11.38, 9.18, 10.27], "In25": [0.77, 8.11, 3.57], "In26": [9.15, 5.59, 3.48], "In27": [4.11, 6.02, 7.12], "In29": [4.02, 2.92, 3.21], "O30": [9.95, 7.44, 10.31], "O33": [8.16, 0.74, 1.23], "O34": [9.32, 3.97, 2.04], "O37": [8.94, 0.37, 6.64], "O40": [9.05, 10.66, 9.5], "O41": [10.63, 10.22, 1.02], "O42": [1.62, 2.65, 8.05], "O43": [3.62, 7.94, 6.62], "O45": [4.24, 9.89, 4.7], "O49": [2.72, 4.74, 6.06], "O50": [9.53, 8.28, 7.12], "O51": [1.61, 9.87, 3.25], "O54": [2.21, 6.7, 3.34], "O55": [0.29, 5.03, 0.13], "O56": [-0.03, 4.67, 4.36], "O59": [10.95, 1.48, 3.63], "O61": [0.24, 7.94, 5.51], "O63": [6.5, 0.82, 9.06], "O66": [0.6, 2.24, 0.99], "O67": [3.56, 0.98, 2.62], "O68": [2.1, 3.69, 2.75], "O73": [10.61, 2.32, 5.95], "O74": [2.66, 5.41, 8.62], "O75": [0.81, 10.48, 8.72], "O77": [9.04, 2.88, 9.99], "O78": [7.15, 5.74, 3.01], "O79": [1.27, -0.15, 6.32], "O81": [9.11, 10.05, 4.07], "O82": [2.73, 1.97, 5.26], "O83": [6.4, 10.34, 3.14], "O84": [8.94, 7.02, 5.16], "O85": [10.23, 7.07, 2.37], "O86": [6.07, 1.25, 6.26], "O89": [5.26, 10.74, 0.23], "Zn91": [10.26, 6.73, 8.31], "Zn92": [1.9, 5.06, 4.23], "Zn93": [0.12, 3.27, 2.81], "Zn94": [1.94, 3.88, 0.75], "Zn95": [10.41, 10.06, 7.31], "Zn97": [4.01, 3.1, 6.15], "Zn98": [9.01, 9.85, 2.18], "Zn99": [2.53, 10.73, 4.69], "Zn100": [7.7, 5.95, 6.26], "Zn101": [7.13, 1.47, 2.68], "Zn102": [2.34, 1.21, 9.47], "Zn103": [5.08, 1.95, 0.33], "Zn104": [6.48, 7.83, 2.34], "B105": [9.87, 7.75, 5.84]}}, {"charge": "0", "unpaired_electrons": 0, "lowest_of_the_charges_tried_at_fermi_levels": "above 0.67 eV", "formation_energy_in_r2scan_ev": -1.55, "bonds_of_the_added_B": "O at 1.34, O at 1.36, O at 1.43 Å", "other_minima": [{"uncorrected_energy_over_this_in_hse06_ev": 0.13, "unpaired_electrons": 0}], "unpaired_electrons_tried_in_either_method": [0], "starts": {"HSE06": 2, "r²SCAN": 10}, "largest_force_ev_per_angstrom": 0.017, "relaxed_positions_of_atoms_that_moved_over_0.15_angstrom": {"Ga4": [4.5, -0.48, 3.06], "Ga8": [10.03, 4.06, 5.92], "Ga9": [1.34, 1.71, 6.51], "Ga11": [0.08, 6.74, 0.79], "Ga12": [7.0, 2.85, 5.63], "Ga13": [4.94, 8.38, 5.39], "Ga14": [5.14, 1.15, 7.85], "In15": [8.31, 1.45, 8.22], "In16": [2.38, 9.29, 7.64], "In20": [1.4, 0.61, 1.96], "In21": [7.24, 10.41, 5.11], "In22": [9.8, 1.34, 0.13], "In24": [11.4, 9.19, 10.28], "In25": [0.75, 8.1, 3.57], "In26": [9.16, 5.57, 3.48], "In27": [4.13, 6.01, 7.12], "In29": [4.0, 2.94, 3.2], "O30": [9.93, 7.46, 10.32], "O33": [8.12, 0.77, 1.19], "O34": [9.39, 3.98, 2.04], "O37": [8.95, 0.33, 6.57], "O40": [9.05, 10.7, 9.45], "O41": [10.58, 10.21, 0.97], "O42": [1.63, 2.66, 8.05], "O43": [3.63, 7.94, 6.64], "O45": [4.17, 9.91, 4.75], "O48": [5.43, 3.59, 4.83], "O49": [2.72, 4.75, 6.06], "O50": [9.53, 8.26, 7.14], "O51": [1.73, 9.77, 3.18], "O54": [2.21, 6.69, 3.35], "O55": [0.29, 5.07, 0.08], "O56": [-0.03, 4.66, 4.4], "O59": [10.97, 1.38, 3.47], "O60": [8.22, 6.15, 8.13], "O61": [0.24, 7.95, 5.52], "O63": [6.5, 0.81, 9.01], "O66": [0.6, 2.27, 0.82], "O67": [3.5, 1.01, 2.62], "O68": [2.09, 3.71, 2.72], "O71": [7.64, 3.22, 7.42], "O73": [10.54, 2.3, 6.02], "O74": [2.68, 5.42, 8.61], "O75": [0.82, 10.47, 8.71], "O77": [8.97, 2.95, 9.96], "O78": [7.16, 5.64, 3.03], "O79": [1.24, -0.14, 6.32], "O81": [9.1, 10.0, 4.04], "O82": [2.7, 1.99, 5.27], "O83": [6.33, 10.3, 3.14], "O84": [8.95, 6.99, 5.18], "O85": [10.22, 7.07, 2.37], "O86": [6.08, 1.22, 6.23], "O89": [5.25, 10.76, 0.18], "Zn91": [10.25, 6.72, 8.34], "Zn92": [1.89, 5.05, 4.23], "Zn93": [0.12, 3.19, 2.89], "Zn94": [1.9, 3.87, 0.72], "Zn95": [10.4, 10.06, 7.29], "Zn97": [4.0, 3.1, 6.14], "Zn98": [9.01, 9.87, 2.14], "Zn99": [2.44, 10.76, 4.66], "Zn100": [7.7, 5.9, 6.28], "Zn101": [7.09, 1.44, 2.67], "Zn103": [5.05, 1.96, 0.34], "Zn104": [6.29, 8.12, 2.26], "B105": [9.87, 7.73, 5.86]}}, {"charge": "−1", "unpaired_electrons": 1, "carriers": "some spread over the cell", "bonds_of_the_added_B": "O at 1.34, O at 1.36, O at 1.42 Å", "atoms_with_most_spin": [{"atom": "In16", "spin": 0.03, "from_the_added_atom_angstrom": 4.2, "bonds": "O at 2.10, O at 2.10, O at 2.23, O at 2.25, O at 2.25 Å"}], "other_minima": [{"uncorrected_energy_over_this_in_hse06_ev": 0.13, "unpaired_electrons": 1}], "unpaired_electrons_tried_in_either_method": [1], "starts": {"HSE06": 3, "r²SCAN": 16}, "largest_force_ev_per_angstrom": 0.051, "relaxed_positions_of_atoms_that_moved_over_0.15_angstrom": {"Ga4": [4.51, -0.48, 3.06], "Ga8": [10.02, 4.06, 5.93], "Ga9": [1.34, 1.72, 6.51], "Ga11": [0.07, 6.75, 0.79], "Ga12": [7.0, 2.85, 5.64], "Ga13": [4.94, 8.37, 5.39], "Ga14": [5.15, 1.14, 7.85], "In15": [8.36, 1.45, 8.24], "In16": [2.39, 9.29, 7.66], "In20": [1.41, 0.61, 1.97], "In21": [7.23, 10.42, 5.11], "In22": [9.8, 1.35, 0.16], "In24": [11.37, 9.21, 10.27], "In25": [0.73, 8.11, 3.57], "In26": [9.15, 5.57, 3.48], "In27": [4.13, 6.02, 7.13], "In29": [3.99, 2.95, 3.22], "O30": [9.92, 7.47, 10.32], "O33": [8.11, 0.77, 1.2], "O34": [9.38, 3.97, 2.05], "O37": [8.95, 0.32, 6.56], "O40": [9.07, 10.68, 9.48], "O41": [10.58, 10.21, 0.99], "O42": [1.63, 2.66, 8.05], "O43": [3.62, 7.94, 6.63], "O45": [4.19, 9.92, 4.74], "O49": [2.72, 4.75, 6.06], "O50": [9.53, 8.26, 7.14], "O51": [1.75, 9.77, 3.19], "O54": [2.19, 6.7, 3.34], "O55": [0.28, 5.08, 0.09], "O56": [-0.04, 4.67, 4.4], "O59": [10.98, 1.38, 3.49], "O60": [8.22, 6.15, 8.13], "O61": [0.23, 7.96, 5.52], "O63": [6.54, 0.78, 8.98], "O64": [1.19, 7.73, 8.74], "O66": [0.6, 2.27, 0.85], "O67": [3.51, 1.02, 2.61], "O68": [2.08, 3.71, 2.73], "O71": [7.65, 3.2, 7.42], "O73": [10.54, 2.31, 6.04], "O74": [2.67, 5.43, 8.62], "O75": [0.83, 10.48, 8.71], "O77": [8.98, 2.95, 9.97], "O78": [7.16, 5.66, 3.03], "O79": [1.25, -0.13, 6.31], "O81": [9.1, 10.0, 4.04], "O82": [2.71, 1.99, 5.27], "O83": [6.34, 10.31, 3.13], "O84": [8.95, 6.99, 5.18], "O85": [10.2, 7.08, 2.37], "O86": [6.06, 1.23, 6.21], "O89": [5.24, 10.77, 0.15], "Zn91": [10.25, 6.72, 8.36], "Zn92": [1.89, 5.06, 4.23], "Zn93": [0.12, 3.19, 2.89], "Zn94": [1.89, 3.88, 0.73], "Zn95": [10.42, 10.05, 7.27], "Zn97": [4.0, 3.11, 6.15], "Zn98": [9.0, 9.86, 2.15], "Zn99": [2.45, 10.76, 4.67], "Zn100": [7.7, 5.9, 6.29], "Zn101": [7.1, 1.46, 2.67], "Zn103": [5.03, 1.96, 0.37], "Zn104": [6.29, 8.11, 2.26], "B105": [9.87, 7.73, 5.86]}}]}